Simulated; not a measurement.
{"formula": "C9H13AgBr2N4S", "space_group": "P-1", "property": "Bader charges", "method": {"name": "r²SCAN+rVV10, with Bader's analysis of the density", "program": "our DFT code", "known_error": "In our tests on over 100 crystals, our DFT code's and VASP's mean charges of an element differed by 0.01 e in the median, and by about 0.3 e at most, in perchlorates, where our DFT code's match a calculation with all the electrons."}, "notes": ["Sites are numbered by element in the order of the structure's list, and are given only where an element's atoms differ by 0.05 e or more.", "A Bader charge is not an oxidation state: in a salt it's usually smaller, and in an alloy it also counts how the atoms share the space.", "Our own script averages the atoms' charges, and gives any maximum of the density on a bond between two like atoms of a non-metal or metalloid to those atoms.", "The remaining notes are on the crystal's structure and ground state.", "r²SCAN+rVV10 puts Cu's and Ag's filled d levels too high, so such a compound's gap is typically 0.6 to 1.1 eV too narrow, and can close."], "values": {"mean_charges_e": {"Ag": 0.44, "C": 0.52, "N": -1.33, "H": 0.12, "S": -0.06, "Br": -0.65}, "charges_of_unlike_sites_e": {"C1": 0.28, "C2": 1.11, "C3": 0.41, "C4": 0.36, "C5": 0.32, "C6": 0.71, "C7": 0.38, "C8": 0.4, "C9": 0.74, "H1": 0.08, "H2": 0.2, "H3": 0.09, "H4": 0.09, "H5": 0.17, "H6": 0.09, "H7": 0.17, "H8": 0.13, "H9": 0.08, "H10": 0.11, "H11": 0.16, "H12": 0.12, "H13": 0.04, "Br1": -0.62, "Br2": -0.69}, "mean_basin_volumes_Å3": {"Ag": 22.0, "C": 9.6, "N": 11.0, "H": 6.1, "S": 29.0, "Br": 39.1}}, "structure": {"cell": {"a": 9.312, "b": 9.339, "c": 10.172, "alpha": 66.6, "beta": 68.75, "gamma": 64.39}, "sites": [["Ag", "2i", 0.0086, 0.4216, 0.1615], ["C", "2i", 0.089, 0.8525, 0.2869], ["C", "2i", 0.1622, 0.9224, 0.6427], ["C", "2i", 0.196, 0.0895, 0.7241], ["C", "2i", 0.3453, 0.9765, 0.6886], ["C", "2i", 0.3811, 0.207, 0.9037], ["C", "2i", 0.3868, 0.4781, 0.7231], ["C", "2i", 0.4319, 0.4839, 0.206], ["C", "2i", 0.4532, 0.6292, 0.1171], ["C", "2i", 0.4503, 0.7374, 0.584], ["N", "2i", 0.0848, 0.0525, 0.6952], ["N", "2i", 0.3213, 0.8739, 0.6377], ["N", "2i", 0.4368, 0.3482, 0.838], ["N", "2i", 0.4692, 0.5812, 0.696], ["H", "2i", 0.1104, 0.7526, 0.3879], ["H", "2i", 0.1061, 0.8636, 0.6128], ["H", "2i", 0.1262, 0.8008, 0.1962], ["H", "2i", 0.1554, 0.9348, 0.2635], ["H", "2i", 0.1578, 0.1926, 0.7663], ["H", "2i", 0.2495, 0.2496, 0.9143], ["H", "2i", 0.3559, 0.4214, 0.2095], ["H", "2i", 0.4001, 0.7175, 0.0259], ["H", "2i", 0.4048, 0.1458, 0.0133], ["H", "2i", 0.4199, 0.7304, 0.4934], ["H", "2i", 0.4662, 0.9571, 0.6946], ["H", "2i", 0.4354, 0.2372, 0.4537], ["H", "2i", 0.4451, 0.1216, 0.8359], ["S", "2i", 0.2511, 0.5072, 0.6327], ["Br", "2i", 0.1038, 0.6842, 0.9916], ["Br", "2i", 0.2286, 0.1677, 0.3058]], "relaxed_in": "r²SCAN+rVV10", "starting_structure": "a measured one from the Crystallography Open Database"}, "ground_state": {"method": "r²SCAN+rVV10", "program": "our DFT code", "energy_above_hull_meV_per_atom": 214, "magnetic_order": "none"}, "notes_on_the_results": {"notes": ["The basins leave out 5% of the cell, where the density is under 0.001 electrons per bohr³."]}, "run_times": {"this_property": ["Our DFT code, r²SCAN+rVV10 single point with Bader charges (60 atoms, 60 k-points): 51 s on 16 vCPUs (Intel Xeon)."]}}